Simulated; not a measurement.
{"formula": "Pt2Ga5", "space_group": "C2/c", "property": "Bader charges", "method": {"name": "r²SCAN, with Bader's analysis of the density", "program": "our DFT code", "known_error": "In our tests on over 100 crystals, our DFT code's and VASP's mean charges of an element differed by 0.01 e in the median, and by about 0.3 e at most, in perchlorates, where our DFT code's match a calculation with all the electrons."}, "notes": ["A Bader charge is not an oxidation state: in a salt it's usually smaller, and in an alloy it also counts how the atoms share the space.", "Our own script averages the atoms' charges, and gives any maximum of the density on a bond between two like atoms of a non-metal or metalloid to those atoms.", "Electrons between the atoms, as in an electride, count as an atom's unless the density has a maximum there.", "The values leave out spin–orbit coupling."], "values": {"mean_charges_e": {"Pt": -1.24, "Ga": 0.5}, "mean_basin_volumes_Å3": {"Pt": 22.2, "Ga": 15.2}}, "structure": {"cell": {"a": 12.087, "b": 6.25, "c": 6.424, "beta": 96.28}, "sites": [["Pt", "8f", 0.1032, 0.2273, 0.1105], ["Ga", "4e", 0, 0.8944, 0.25], ["Ga", "8f", 0.0944, 0.3892, 0.4646], ["Ga", "8f", 0.218, 0.0402, 0.85]], "relaxed_in": "r²SCAN", "starting_structure": "a calculated one from the Alexandria database"}, "ground_state": {"method": "r²SCAN", "program": "our DFT code", "energy_above_hull_meV_per_atom": 83, "magnetic_order": "none"}, "run_times": {"this_property": ["Our DFT code, r²SCAN single point with Bader charges (14 atoms, 384 k-points): 17 s on 16 vCPUs (AMD EPYC)."]}}